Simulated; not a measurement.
{"formula": "Ba2CuZnSb2F14", "space_group": "C2/c", "property": "magnetic ground state among collinear orders", "method": {"name": "r²SCAN", "program": "dft", "known_error": "On insulators without a U in our tests, it told rightly whether a magnet has a net moment or is an antiferromagnet in 124 of 135, missed measured ordered moments by 0.4 μB on average, and gave an order to 9 of 22 that really have none. Its competing phases and elements may have used any of our builds. Put on one zero, their energies agreed within 0.13 meV per atom in nine of ten, but about one magnetic run in fifty ended in another state."}, "notes": ["The moments are spins alone, and a site's is that within a sphere whose radius is about 0.4 of its atom's shortest bond.", "A label such as F2 counts that element's sites, in the structure's order.", "The values with spin–orbit coupling rest on a further run, with no atom moved and the spins started along c. All the others leave it out."], "caution": "Some of these results are doubtful; see the notes after them.", "values": {"magnetic_order": "ferromagnetic", "kind_of_order_is_decided_in_this_method": false, "net_moment_μB_per_formula_unit": 1.0, "magnetisation_T": 0.038, "site_moments_μB": {"Cu": 0.76, "F2": 0.06, "F3": 0.06}, "with_spin_orbit": {"sizes_of_spin_moments_μB": {"Cu": 0.76}, "net_spin_moment_μB_per_formula_unit": 1.0}, "without_it_on_the_same_k_points": {"sizes_of_spin_moments_μB": {"Cu": 0.76}, "net_spin_moment_μB_per_formula_unit": 1.0}, "list_of_orders": [{"order": "spins opposed in all of the Cu–Cu pairs at 5.08 Å, half at 7.72 Å and all at 8.24 Å", "energy_meV_per_magnetic_atom": -0.1}, {"order": "spins opposed in all of the Cu–Cu pairs at 5.08 Å, none at 7.72 Å and half at 8.24 Å", "energy_meV_per_magnetic_atom": -0.1}, {"order": "spins opposed in all of the Cu–Cu pairs at 5.08 Å, all at 7.72 Å and half at 8.24 Å", "energy_meV_per_magnetic_atom": -0.1}, {"order": "spins opposed in all of the Cu–Cu pairs at 5.08 Å, half at 7.72 Å and none at 8.24 Å", "energy_meV_per_magnetic_atom": -0.1}, {"order": "parallel spins", "energy_meV_per_magnetic_atom": 0}]}, "structure": {"cell": {"a": 14.576, "b": 5.076, "c": 16.486, "beta": 88.95}, "sites": [["Ba", "8f", 0.1719, 0.4273, 0.1255], ["Cu", "4a", 0, 0, 0], ["Zn", "4e", 0, 0.9472, 0.25], ["Sb", "8f", 0.1194, 0.4513, 0.3747], ["F", "8f", 0.0009, 0.3404, 0.6698], ["F", "8f", 0.0338, 0.1321, 0.1011], ["F", "8f", 0.0774, 0.3067, 0.5138], ["F", "8f", 0.1055, 0.1667, 0.2523], ["F", "8f", 0.1419, 0.2137, 0.9376], ["F", "8f", 0.1779, 0.3423, 0.782], ["F", "8f", 0.2399, 0.0871, 0.5981]], "relaxed_in": "r²SCAN", "starting_structure": "a calculated one from the Materials Project"}, "ground_state": {"method": "r²SCAN", "program": "dft", "energy_above_hull_meV_per_atom": 67}, "notes_on_the_results": {"notes": ["By their coarse meshes of k-points, the list's energies can be several meV off.", "The lowest orders that were compared lie within 1 meV per magnetic atom of each other, so in this method the crystal would order only below about 10 K, if at all, unless other pairs of spins couple more strongly.", "The magnetic order is undecided, since the lowest states are too close to rank with confidence. One of them has opposed spins and no net moment, and the values are for another.", "This is the lowest state found from 11 collinear starts. The list's distances and energies, per Cu, are from rougher runs with fewer k-points, on the structure relaxed from parallel spins. The differences below zero are too small for those runs to tell, and the lowest had no final run. In the rougher runs, an opposed order at −0.1 meV per Cu has a gap in r²SCAN that is 0.06 eV wider than parallel spins'. The list leaves out further states, from 0.0 up.", "Without a U, the gap in r²SCAN of a compound with moments on an open d shell can be several times too narrow."]}}